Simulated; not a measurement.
{"material": "amorphous Ta₀.₈Dy₀.₂O₂.₃ on 4H-SiC", "family": "amorphous insulators on GaN and silicon carbide", "design": {"channel": "4H-SiC", "host": "Ta", "guest": "Dy", "share": 0.2, "nitrogen": 0}, "what": "one periodic stack of amorphous Ta₀.₈Dy₀.₂O₂.₃ and 4H-SiC(0001), with two interfaces", "formula": "Dy6Ta24C120H24O81Si120", "method": "Quenched from the melt with the learned potential PET-MAD, and partly relaxed in r²SCAN (our DFT code) with the channel's inner planes held. The barriers use this stack's line-up, HSE06 edges for the channel, and dielectric-dependent PBE0 edges for the vibrating glass. The channel is two mirrored halves, whose backs are capped with hydrogen and face each other across a gap.", "check_against_measurements": {"summary": "Barriers for holes were compared with 18 photoemission values from three groups, mostly of simple oxides on GaN. A change of insulator within one group's values was 0.63 eV off, against 1.03 eV for predicting no change, but among the metal oxides alone it was hardly better than predicting no change. Barriers for electrons failed the same check (1.6 eV off, no better than no change), and oxynitrides, the interface's own dipole and the other properties are unchecked.", "properties": {"barrier for holes": {"bar": "missed, with an error in a change of 0.63 eV, where 0.5 was allowed and predicting no change gives 1.03", "least_change_taken_as_resolved": "0.65 eV"}}, "failed": {"barrier for electrons": "an error in a change of 1.63 eV, against a bar of 0.50 and 1.60 for predicting no change"}}, "known_limit": "Against 12 measured cases on GaN and SiC, ten of this method's conduction edges were within about 0.8 eV, as often high as low. MgO's was about 3 eV too low, and that of an oxide of Al and Ti 1.5 eV too high. So a change in the barrier for electrons between insulators was no better than predicting none. Where our DFT code holds a lanthanide's 4f shell in the core, it uses pslibrary's PAW files with an added f projector. That projector was set by agreement with VASP, so a repeat in VASP isn't wholly independent.", "caveats": ["The learned potential treated Dy as Y. DFT has Dy with its 4f shell in the core, so the edges leave out any 4f levels.", "By our own rule, a cell is partly crystallised if its cations' strongest Bragg peak is over half a perfect crystal's. Glassy ones have 0.15 to 0.4 of it, and some lie between.", "The hybrid's gaps of these glasses can miss those of real films by about 2 eV either way. Silica's is 9.9 eV against a measured 8.9 (Afanas'ev and Stesmans, 2000), and MgO's barriers on GaN are 2.3 eV for holes and 0.1 for electrons, against a measured 1.2 and 2.8 (Supardan and colleagues, 2019)."], "quench_ps": 13.8, "partly_crystallised": false, "strongest_bragg_peak_of_the_cations": 0.354, "barriers_ev": {"electrons": 0.242, "holes": 2.246}, "r2scan_gap_at_one_k_point_ev": 2.229, "largest_force_left_ev_angstrom": 0.067, "structure_from_learned_potential": {"lattice_angstrom": [[9.228, 5.328, 0.0], [-9.228, 5.328, 0.0], [0.0, 0.0, 45.749]], "sites_fractional": [["Si", 0.9955, 0.5023, 0.601], ["Si", 0.1726, 0.8361, 0.5997], ["Si", 0.9986, 0.9973, 0.5999], ["Si", 0.1659, 0.3362, 0.5987], ["Si", 0.3309, 0.6654, 0.5974], ["Si", 0.3294, 0.1644, 0.5997], ["Si", 0.5009, 0.4996, 0.5986], ["Si", 0.6653, 0.8321, 0.6001], ["Si", 0.5025, 0.0022, 0.599], ["Si", 0.6665, 0.3353, 0.5996], ["Si", 0.8348, 0.6653, 0.5991], ["Si", 0.836, 0.1665, 0.5999], ["C", 0.1646, 0.6665, 0.5858], ["C", 0.3356, 0.0021, 0.5852], ["C", 0.1639, 0.1667, 0.586], ["C", 0.3346, 0.5006, 0.5847], ["C", 0.4991, 0.8332, 0.5855], ["C", 0.4971, 0.3315, 0.586], ["C", 0.6674, 0.666, 0.5857], ["C", 0.8334, 0.9983, 0.5859], ["C", 0.6686, 0.168, 0.5856], ["C", 0.8323, 0.5, 0.5849], ["C", 0.003, 0.8334, 0.5859], ["C", 0.9999, 0.3369, 0.5861], ["Si", 0.1657, 0.6665, 0.5442], ["Si", 0.3338, 0.0005, 0.5441], ["Si", 0.1658, 0.1664, 0.5444], ["Si", 0.3337, 0.5001, 0.5437], ["Si", 0.5001, 0.8336, 0.5441], ["Si", 0.4993, 0.3327, 0.5444], ["Si", 0.6668, 0.6665, 0.5443], ["Si", 0.8334, 0.9996, 0.5445], ["Si", 0.6671, 0.167, 0.5444], ["Si", 0.8333, 0.4998, 0.5441], ["Si", 0.0006, 0.8333, 0.5444], ["Si", 0.9996, 0.3342, 0.5446], ["C", 0.1667, 0.5, 0.5303], ["C", 0.3333, 0.8333, 0.5303], ["C", 0.1667, 1.0, 0.5303], ["C", 0.3333, 0.3333, 0.5303], ["C", 0.5, 0.6667, 0.5303], ["C", 0.5, 0.1667, 0.5303], ["C", 0.6667, 0.5, 0.5303], ["C", 0.8333, 0.8333, 0.5303], ["C", 0.6667, 1.0, 0.5303], ["C", 0.8333, 0.3333, 0.5303], ["C", 0.0, 0.6667, 0.5303], ["C", 0.0, 0.1667, 0.5303], ["Si", 0.1667, 0.5, 0.4889], ["Si", 0.3333, 0.8333, 0.4889], ["Si", 0.1667, 1.0, 0.4889], ["Si", 0.3333, 0.3333, 0.4889], ["Si", 0.5, 0.6667, 0.4889], ["Si", 0.5, 0.1667, 0.4889], ["Si", 0.6667, 0.5, 0.4889], ["Si", 0.8333, 0.8333, 0.4889], ["Si", 0.6667, 1.0, 0.4889], ["Si", 0.8333, 0.3333, 0.4889], ["Si", 0.0, 0.6667, 0.4889], ["Si", 0.0, 0.1667, 0.4889], ["C", 0.1667, 0.6667, 0.4752], ["C", 0.3333, 0.0, 0.4752], ["C", 0.1667, 0.1667, 0.4752], ["C", 0.3333, 0.5, 0.4752], ["C", 0.5, 0.8333, 0.4752], ["C", 0.5, 0.3333, 0.4752], ["C", 0.6667, 0.6667, 0.4752], ["C", 0.8333, 0.0, 0.4752], ["C", 0.6667, 0.1667, 0.4752], ["C", 0.8333, 0.5, 0.4752], ["C", 0.0, 0.8333, 0.4752], ["C", 0.0, 0.3333, 0.4752], ["Si", 0.1667, 0.6667, 0.4339], ["Si", 0.3333, 0.0, 0.4339], ["Si", 0.1667, 0.1667, 0.4339], ["Si", 0.3333, 0.5, 0.4339], ["Si", 0.5, 0.8333, 0.4339], ["Si", 0.5, 0.3333, 0.4339], ["Si", 0.6667, 0.6667, 0.4339], ["Si", 0.8333, 0.0, 0.4339], ["Si", 0.6667, 0.1667, 0.4339], ["Si", 0.8333, 0.5, 0.4339], ["Si", 0.0, 0.8333, 0.4339], ["Si", 0.0, 0.3333, 0.4339], ["C", 1.0, 0.5, 0.4203], ["C", 0.1667, 0.8333, 0.4203], ["C", 0.0, 0.0, 0.4203], ["C", 0.1667, 0.3333, 0.4203], ["C", 0.3333, 0.6667, 0.4203], ["C", 0.3333, 0.1667, 0.4203], ["C", 0.5, 0.5, 0.4203], ["C", 0.6667, 0.8333, 0.4203], ["C", 0.5, 1.0, 0.4203], ["C", 0.6667, 0.3333, 0.4203], ["C", 0.8333, 0.6667, 0.4203], ["C", 0.8333, 0.1667, 0.4203], ["Si", 1.0, 0.5, 0.3789], ["Si", 0.1667, 0.8333, 0.3789], ["Si", 0.0, 0.0, 0.3789], ["Si", 0.1667, 0.3333, 0.3789], ["Si", 0.3333, 0.6667, 0.3789], ["Si", 0.3333, 0.1667, 0.3789], ["Si", 0.5, 0.5, 0.3789], ["Si", 0.6667, 0.8333, 0.3789], ["Si", 0.5, 1.0, 0.3789], ["Si", 0.6667, 0.3333, 0.3789], ["Si", 0.8333, 0.6667, 0.3789], ["Si", 0.8333, 0.1667, 0.3789], ["C", 0.1667, 0.6667, 0.3651], ["C", 0.3333, 0.0, 0.3651], ["C", 0.1667, 0.1667, 0.3651], ["C", 0.3333, 0.5, 0.3651], ["C", 0.5, 0.8333, 0.3651], ["C", 0.5, 0.3333, 0.3651], ["C", 0.6667, 0.6667, 0.3651], ["C", 0.8333, 0.0, 0.3651], ["C", 0.6667, 0.1667, 0.3651], ["C", 0.8333, 0.5, 0.3651], ["C", 0.0, 0.8333, 0.3651], ["C", 0.0, 0.3333, 0.3651], ["H", 0.1667, 0.6667, 0.3417], ["H", 0.3333, 0.0, 0.3417], ["H", 0.1667, 0.1667, 0.3417], ["H", 0.3333, 0.5, 0.3417], ["H", 0.5, 0.8333, 0.3417], ["H", 0.5, 0.3333, 0.3417], ["H", 0.6667, 0.6667, 0.3417], ["H", 0.8333, 0.0, 0.3417], ["H", 0.6667, 0.1667, 0.3417], ["H", 0.8333, 0.5, 0.3417], ["H", 0.0, 0.8333, 0.3417], ["H", 0.0, 0.3333, 0.3417], ["Si", 0.9998, 0.4995, 0.0009], ["Si", 0.1725, 0.8378, 0.9995], ["Si", 0.9997, 0.9997, 0.0013], ["Si", 0.1673, 0.3344, 0.001], ["Si", 0.3355, 0.6735, 0.998], ["Si", 0.33, 0.1662, 0.0003], ["Si", 0.4972, 0.4992, 0.9972], ["Si", 0.6708, 0.8296, 0.0002], ["Si", 0.5063, 0.006, 0.9995], ["Si", 0.665, 0.3404, 0.0007], ["Si", 0.8361, 0.6664, 0.0003], ["Si", 0.83, 0.1612, 0.0001], ["C", 0.1673, 0.6678, 0.0131], ["C", 0.3377, 0.0028, 0.0136], ["C", 0.165, 0.1671, 0.0147], ["C", 0.3333, 0.5042, 0.0123], ["C", 0.5042, 0.8363, 0.0127], ["C", 0.4961, 0.3336, 0.0134], ["C", 0.6666, 0.662, 0.0135], ["C", 0.8337, 0.9984, 0.0146], ["C", 0.6689, 0.1722, 0.0134], ["C", 0.8353, 0.5017, 0.0145], ["C", 0.0029, 0.8344, 0.0134], ["C", 0.9985, 0.3314, 0.0131], ["Si", 0.167, 0.667, 0.0547], ["Si", 0.3344, 0.0006, 0.0549], ["Si", 0.1664, 0.1668, 0.0555], ["Si", 0.3338, 0.5013, 0.0543], ["Si", 0.5006, 0.8336, 0.0545], ["Si", 0.4991, 0.3336, 0.0547], ["Si", 0.6662, 0.6652, 0.0547], ["Si", 0.8333, 0.9996, 0.0554], ["Si", 0.6667, 0.1676, 0.0549], ["Si", 0.8336, 0.5005, 0.0554], ["Si", 0.0005, 0.8334, 0.055], ["Si", 0.9996, 0.3328, 0.055], ["C", 0.1667, 0.5, 0.0687], ["C", 0.3333, 0.8333, 0.0687], ["C", 0.1667, 1.0, 0.0687], ["C", 0.3333, 0.3333, 0.0687], ["C", 0.5, 0.6667, 0.0687], ["C", 0.5, 0.1667, 0.0687], ["C", 0.6667, 0.5, 0.0687], ["C", 0.8333, 0.8333, 0.0687], ["C", 0.6667, 1.0, 0.0687], ["C", 0.8333, 0.3333, 0.0687], ["C", 0.0, 0.6667, 0.0687], ["C", 0.0, 0.1667, 0.0687], ["Si", 0.1667, 0.5, 0.1101], ["Si", 0.3333, 0.8333, 0.1101], ["Si", 0.1667, 1.0, 0.1101], ["Si", 0.3333, 0.3333, 0.1101], ["Si", 0.5, 0.6667, 0.1101], ["Si", 0.5, 0.1667, 0.1101], ["Si", 0.6667, 0.5, 0.1101], ["Si", 0.8333, 0.8333, 0.1101], ["Si", 0.6667, 1.0, 0.1101], ["Si", 0.8333, 0.3333, 0.1101], ["Si", 0.0, 0.6667, 0.1101], ["Si", 0.0, 0.1667, 0.1101], ["C", 0.1667, 0.6667, 0.1239], ["C", 0.3333, 0.0, 0.1239], ["C", 0.1667, 0.1667, 0.1239], ["C", 0.3333, 0.5, 0.1239], ["C", 0.5, 0.8333, 0.1239], ["C", 0.5, 0.3333, 0.1239], ["C", 0.6667, 0.6667, 0.1239], ["C", 0.8333, 0.0, 0.1239], ["C", 0.6667, 0.1667, 0.1239], ["C", 0.8333, 0.5, 0.1239], ["C", 0.0, 0.8333, 0.1239], ["C", 0.0, 0.3333, 0.1239], ["Si", 0.1667, 0.6667, 0.1651], ["Si", 0.3333, 0.0, 0.1651], ["Si", 0.1667, 0.1667, 0.1651], ["Si", 0.3333, 0.5, 0.1651], ["Si", 0.5, 0.8333, 0.1651], ["Si", 0.5, 0.3333, 0.1651], ["Si", 0.6667, 0.6667, 0.1651], ["Si", 0.8333, 0.0, 0.1651], ["Si", 0.6667, 0.1667, 0.1651], ["Si", 0.8333, 0.5, 0.1651], ["Si", 0.0, 0.8333, 0.1651], ["Si", 0.0, 0.3333, 0.1651], ["C", 1.0, 0.5, 0.1788], ["C", 0.1667, 0.8333, 0.1788], ["C", 0.0, 0.0, 0.1788], ["C", 0.1667, 0.3333, 0.1788], ["C", 0.3333, 0.6667, 0.1788], ["C", 0.3333, 0.1667, 0.1788], ["C", 0.5, 0.5, 0.1788], ["C", 0.6667, 0.8333, 0.1788], ["C", 0.5, 1.0, 0.1788], ["C", 0.6667, 0.3333, 0.1788], ["C", 0.8333, 0.6667, 0.1788], ["C", 0.8333, 0.1667, 0.1788], ["Si", 1.0, 0.5, 0.2201], ["Si", 0.1667, 0.8333, 0.2201], ["Si", 0.0, 0.0, 0.2201], ["Si", 0.1667, 0.3333, 0.2201], ["Si", 0.3333, 0.6667, 0.2201], ["Si", 0.3333, 0.1667, 0.2201], ["Si", 0.5, 0.5, 0.2201], ["Si", 0.6667, 0.8333, 0.2201], ["Si", 0.5, 1.0, 0.2201], ["Si", 0.6667, 0.3333, 0.2201], ["Si", 0.8333, 0.6667, 0.2201], ["Si", 0.8333, 0.1667, 0.2201], ["C", 0.1667, 0.6667, 0.2339], ["C", 0.3333, 0.0, 0.2339], ["C", 0.1667, 0.1667, 0.2339], ["C", 0.3333, 0.5, 0.2339], ["C", 0.5, 0.8333, 0.2339], ["C", 0.5, 0.3333, 0.2339], ["C", 0.6667, 0.6667, 0.2339], ["C", 0.8333, 0.0, 0.2339], ["C", 0.6667, 0.1667, 0.2339], ["C", 0.8333, 0.5, 0.2339], ["C", 0.0, 0.8333, 0.2339], ["C", 0.0, 0.3333, 0.2339], ["H", 0.1667, 0.6667, 0.2573], ["H", 0.3333, 0.0, 0.2573], ["H", 0.1667, 0.1667, 0.2573], ["H", 0.3333, 0.5, 0.2573], ["H", 0.5, 0.8333, 0.2573], ["H", 0.5, 0.3333, 0.2573], ["H", 0.6667, 0.6667, 0.2573], ["H", 0.8333, 0.0, 0.2573], ["H", 0.6667, 0.1667, 0.2573], ["H", 0.8333, 0.5, 0.2573], ["H", 0.0, 0.8333, 0.2573], ["H", 0.0, 0.3333, 0.2573], ["O", 0.763, 0.3541, 0.8156], ["O", 0.9095, 0.5715, 0.9059], ["O", 0.5152, 0.8883, 0.9185], ["O", 0.7375, 0.9449, 0.7604], ["Ta", 0.6835, 0.0575, 0.9309], ["O", 0.8494, 0.6683, 0.9639], ["Ta", 0.8273, 0.2487, 0.7954], ["Ta", 0.1764, 0.2847, 0.8273], ["O", 0.6618, 0.8247, 0.6352], ["O", 0.4991, 0.2208, 0.729], ["O", 0.193, 0.743, 0.9084], ["Dy", 0.8005, 0.8145, 0.6676], ["O", 0.9849, 0.5196, 0.6365], ["O", 0.1821, 0.359, 0.6344], ["O", 0.0224, 0.168, 0.9129], ["O", 0.2632, 0.3977, 0.6911], ["Ta", 0.9336, 0.4122, 0.7214], ["O", 0.294, 0.4938, 0.827], ["O", 0.4407, 0.0915, 0.8478], ["Ta", 0.1112, 0.2328, 0.7183], ["O", 0.3999, 0.8787, 0.8015], ["Ta", 0.7821, 0.759, 0.8311], ["O", 0.4891, 0.3245, 0.7901], ["O", 0.7571, 0.2702, 0.9254], ["O", 0.5191, 0.0153, 0.9633], ["O", 0.0177, 0.3062, 0.805], ["Ta", 0.8345, 0.4547, 0.9389], ["O", 0.9524, 0.818, 0.7529], ["O", 0.2508, 1.0, 0.7522], ["O", 0.9139, 0.2093, 0.7076], ["Ta", 0.9071, 0.5897, 0.6694], ["O", 0.336, 0.7015, 0.9626], ["O", 0.4613, 0.7018, 0.7643], ["O", 0.6986, 0.6501, 0.9137], ["Ta", 0.3901, 0.9974, 0.728], ["O", 0.8089, 0.2453, 0.7527], ["O", 0.1793, 0.1711, 0.7967], ["O", 0.7666, 0.6076, 0.6894], ["O", 0.289, 0.2338, 0.9111], ["Dy", 0.5757, 0.3568, 0.8353], ["O", 0.7552, 0.918, 0.7037], ["O", 0.7978, 0.893, 0.8611], ["O", 0.1369, 0.7145, 0.8504], ["O", 0.3223, 0.8008, 0.7185], ["O", 0.1774, 0.9148, 0.8074], ["Ta", 0.563, 0.8731, 0.7852], ["Ta", 0.8065, 0.6326, 0.7581], ["O", 0.0234, 0.1917, 0.8543], ["Ta", 0.3324, 0.8466, 0.936], ["O", 0.1964, 0.8512, 0.6356], ["Ta", 0.1666, 0.9969, 0.6624], ["Ta", 0.8211, 0.7999, 0.9359], ["O", 0.6133, 0.5417, 0.7425], ["O", 0.8039, 0.3793, 0.6899], ["O", 0.1595, 0.3186, 0.9644], ["O", 0.0498, 0.1005, 0.7476], ["Ta", 0.3633, 0.1389, 0.884], ["O", 0.2997, 0.3445, 0.7426], ["Ta", 0.0913, 0.9804, 0.7801], ["Dy", 0.3347, 0.6011, 0.7267], ["O", 0.6722, 0.3769, 0.9656], ["Ta", 0.3423, 0.5042, 0.6566], ["O", 0.8383, 0.6638, 0.6348], ["Ta", 0.0455, 0.7508, 0.8828], ["Dy", 0.69, 0.1881, 0.6601], ["O", 0.3817, 0.0352, 0.9145], ["Ta", 0.3034, 0.8901, 0.8356], ["O", 0.5426, 0.001, 0.7521], ["O", 0.003, 0.982, 0.6362], ["O", 0.667, 0.3414, 0.6347], ["O", 0.3033, 0.1435, 0.6354], ["O", 0.7044, 0.0658, 0.808], ["O", 0.8102, 0.1322, 0.965], ["O", 0.8407, 0.1653, 0.635], ["O", 0.9902, 0.8643, 0.9117], ["O", 0.9856, 0.4899, 0.9645], ["O", 0.3011, 0.16, 0.9652], ["Ta", 0.7278, 0.0416, 0.7266], ["O", 0.5972, 0.5786, 0.8449], ["O", 0.5075, 0.0029, 0.635], ["O", 0.787, 0.9535, 0.9194], ["O", 0.311, 0.2591, 0.8497], ["O", 0.6936, 0.8215, 0.9654], ["O", 0.9221, 0.9057, 0.8057], ["O", 0.1091, 0.4198, 0.7343], ["O", 0.1971, 0.8525, 0.9643], ["Ta", 0.444, 0.6415, 0.8491], ["O", 0.8855, 0.5155, 0.7504], ["O", 0.5396, 0.3227, 0.8847], ["O", 0.3196, 0.0057, 0.6873], ["O", 0.1228, 0.1092, 0.6896], ["O", 0.0198, 0.8085, 0.677], ["O", 0.4859, 0.4945, 0.9622], ["O", 0.4067, 0.5733, 0.8863], ["O", 0.3211, 0.6542, 0.6339], ["O", 0.0479, 0.5836, 0.6983], ["O", 0.8887, 0.7064, 0.8553], ["Dy", 0.484, 0.4667, 0.9152], ["O", 0.7682, 0.6221, 0.797], ["O", 0.432, 0.6703, 0.683], ["Ta", 0.4705, 0.3473, 0.7514], ["Ta", 0.883, 0.0675, 0.882], ["O", 0.7403, 0.1111, 0.8874], ["O", 0.6037, 0.7785, 0.8176], ["O", 0.5803, 0.0343, 0.6986], ["O", 0.4894, 0.497, 0.6355], ["Dy", 0.3765, 0.8381, 0.6673], ["Ta", 0.1484, 0.1678, 0.942], ["O", 0.4077, 0.7956, 0.8534], ["O", 0.1899, 0.9534, 0.8697], ["O", 0.0009, 0.9987, 0.9645]]}, "structure_after_r2scan": {"lattice_angstrom": [[9.228, 5.328, 0.0], [-9.228, 5.328, 0.0], [0.0, 0.0, 45.749]], "sites_fractional": [["Si", 0.9955, 0.5018, 0.6006], ["Si", 0.1726, 0.8357, 0.5991], ["Si", 0.9982, 0.9964, 0.5995], ["Si", 0.1652, 0.3353, 0.5982], ["Si", 0.3305, 0.6647, 0.5971], ["Si", 0.3294, 0.1637, 0.5992], ["Si", 0.5001, 0.4989, 0.5986], ["Si", 0.665, 0.8315, 0.6], ["Si", 0.5025, 0.0016, 0.5988], ["Si", 0.6664, 0.3342, 0.5995], ["Si", 0.8343, 0.6642, 0.5989], ["Si", 0.8359, 0.166, 0.5996], ["C", 0.1645, 0.6659, 0.5856], ["C", 0.3357, 0.0018, 0.585], ["C", 0.1636, 0.166, 0.5859], ["C", 0.3343, 0.5, 0.5845], ["C", 0.4989, 0.8325, 0.5855], ["C", 0.4971, 0.3312, 0.5862], ["C", 0.667, 0.6654, 0.5859], ["C", 0.8331, 0.9976, 0.5859], ["C", 0.6685, 0.1674, 0.5855], ["C", 0.8319, 0.4992, 0.5849], ["C", 0.0025, 0.8325, 0.5859], ["C", 0.9996, 0.3363, 0.586], ["Si", 0.1656, 0.6663, 0.5441], ["Si", 0.3339, 0.0005, 0.544], ["Si", 0.1656, 0.1662, 0.5443], ["Si", 0.3338, 0.5, 0.5436], ["Si", 0.5001, 0.8334, 0.5441], ["Si", 0.4993, 0.3327, 0.5443], ["Si", 0.6667, 0.6663, 0.5443], ["Si", 0.8333, 0.9994, 0.5445], ["Si", 0.667, 0.1668, 0.5443], ["Si", 0.8332, 0.4996, 0.5441], ["Si", 0.0005, 0.8331, 0.5443], ["Si", 0.9995, 0.3342, 0.5444], ["C", 0.1667, 0.5, 0.5303], ["C", 0.3333, 0.8333, 0.5303], ["C", 0.1667, 1.0, 0.5303], ["C", 0.3333, 0.3333, 0.5303], ["C", 0.5, 0.6667, 0.5303], ["C", 0.5, 0.1667, 0.5303], ["C", 0.6667, 0.5, 0.5303], ["C", 0.8333, 0.8333, 0.5303], ["C", 0.6667, 1.0, 0.5303], ["C", 0.8333, 0.3333, 0.5303], ["C", 0.0, 0.6667, 0.5303], ["C", 0.0, 0.1667, 0.5303], ["Si", 0.1667, 0.5, 0.4889], ["Si", 0.3333, 0.8333, 0.4889], ["Si", 0.1667, 1.0, 0.4889], ["Si", 0.3333, 0.3333, 0.4889], ["Si", 0.5, 0.6667, 0.4889], ["Si", 0.5, 0.1667, 0.4889], ["Si", 0.6667, 0.5, 0.4889], ["Si", 0.8333, 0.8333, 0.4889], ["Si", 0.6667, 1.0, 0.4889], ["Si", 0.8333, 0.3333, 0.4889], ["Si", 0.0, 0.6667, 0.4889], ["Si", 0.0, 0.1667, 0.4889], ["C", 0.1667, 0.6667, 0.4752], ["C", 0.3333, 0.0, 0.4752], ["C", 0.1667, 0.1667, 0.4752], ["C", 0.3333, 0.5, 0.4752], ["C", 0.5, 0.8333, 0.4752], ["C", 0.5, 0.3333, 0.4752], ["C", 0.6667, 0.6667, 0.4752], ["C", 0.8333, 0.0, 0.4752], ["C", 0.6667, 0.1667, 0.4752], ["C", 0.8333, 0.5, 0.4752], ["C", 0.0, 0.8333, 0.4752], ["C", 0.0, 0.3333, 0.4752], ["Si", 0.1667, 0.6667, 0.4339], ["Si", 0.3333, 0.0, 0.4339], ["Si", 0.1667, 0.1667, 0.4339], ["Si", 0.3333, 0.5, 0.4339], ["Si", 0.5, 0.8333, 0.4339], ["Si", 0.5, 0.3333, 0.4339], ["Si", 0.6667, 0.6667, 0.4339], ["Si", 0.8333, 0.0, 0.4339], ["Si", 0.6667, 0.1667, 0.4339], ["Si", 0.8333, 0.5, 0.4339], ["Si", 0.0, 0.8333, 0.4339], ["Si", 0.0, 0.3333, 0.4339], ["C", 1.0, 0.5, 0.4203], ["C", 0.1667, 0.8333, 0.4203], ["C", 0.0, 0.0, 0.4203], ["C", 0.1667, 0.3333, 0.4203], ["C", 0.3333, 0.6667, 0.4203], ["C", 0.3333, 0.1667, 0.4203], ["C", 0.5, 0.5, 0.4203], ["C", 0.6667, 0.8333, 0.4203], ["C", 0.5, 1.0, 0.4203], ["C", 0.6667, 0.3333, 0.4203], ["C", 0.8333, 0.6667, 0.4203], ["C", 0.8333, 0.1667, 0.4203], ["Si", 1.0, 0.5, 0.3789], ["Si", 0.1667, 0.8333, 0.3789], ["Si", 0.0, 0.0, 0.3789], ["Si", 0.1667, 0.3333, 0.3789], ["Si", 0.3333, 0.6667, 0.3789], ["Si", 0.3333, 0.1667, 0.3789], ["Si", 0.5, 0.5, 0.3789], ["Si", 0.6667, 0.8333, 0.3789], ["Si", 0.5, 1.0, 0.3789], ["Si", 0.6667, 0.3333, 0.3789], ["Si", 0.8333, 0.6667, 0.3789], ["Si", 0.8333, 0.1667, 0.3789], ["C", 0.1667, 0.6667, 0.3651], ["C", 0.3333, 0.0, 0.3651], ["C", 0.1667, 0.1667, 0.3651], ["C", 0.3333, 0.5, 0.3651], ["C", 0.5, 0.8333, 0.3651], ["C", 0.5, 0.3333, 0.3651], ["C", 0.6667, 0.6667, 0.3651], ["C", 0.8333, 0.0, 0.3651], ["C", 0.6667, 0.1667, 0.3651], ["C", 0.8333, 0.5, 0.3651], ["C", 0.0, 0.8333, 0.3651], ["C", 0.0, 0.3333, 0.3651], ["H", 0.1667, 0.6667, 0.3417], ["H", 0.3333, 0.0, 0.3417], ["H", 0.1667, 0.1667, 0.3417], ["H", 0.3333, 0.5, 0.3417], ["H", 0.5, 0.8333, 0.3417], ["H", 0.5, 0.3333, 0.3417], ["H", 0.6667, 0.6667, 0.3417], ["H", 0.8333, 0.0, 0.3417], ["H", 0.6667, 0.1667, 0.3417], ["H", 0.8333, 0.5, 0.3417], ["H", 0.0, 0.8333, 0.3417], ["H", 0.0, 0.3333, 0.3417], ["Si", 0.9985, 0.4979, 0.0007], ["Si", 0.1713, 0.8368, 0.9996], ["Si", 0.9983, 0.9981, 0.0014], ["Si", 0.1662, 0.3335, 0.0007], ["Si", 0.3343, 0.672, 0.9979], ["Si", 0.3297, 0.1654, 0.0001], ["Si", 0.4963, 0.4981, 0.9974], ["Si", 0.6695, 0.8283, 0.0003], ["Si", 0.505, 0.005, 0.9995], ["Si", 0.6641, 0.3392, 0.0007], ["Si", 0.8353, 0.6654, 0.0006], ["Si", 0.8287, 0.16, 0.0001], ["C", 0.1659, 0.6665, 0.0129], ["C", 0.3366, 0.002, 0.0136], ["C", 0.1643, 0.1662, 0.0145], ["C", 0.3323, 0.5031, 0.0122], ["C", 0.5031, 0.8352, 0.0126], ["C", 0.4957, 0.3326, 0.0134], ["C", 0.6659, 0.6612, 0.0136], ["C", 0.8327, 0.9976, 0.0145], ["C", 0.668, 0.1713, 0.0133], ["C", 0.8346, 0.5005, 0.0144], ["C", 0.0021, 0.8334, 0.0134], ["C", 0.9976, 0.3303, 0.0129], ["Si", 0.1666, 0.6666, 0.0546], ["Si", 0.3343, 0.0006, 0.0548], ["Si", 0.1662, 0.1665, 0.0554], ["Si", 0.3335, 0.501, 0.0542], ["Si", 0.5004, 0.8333, 0.0544], ["Si", 0.4989, 0.3332, 0.0547], ["Si", 0.666, 0.6649, 0.0547], ["Si", 0.8332, 0.9995, 0.0554], ["Si", 0.6666, 0.1675, 0.0549], ["Si", 0.8335, 0.5002, 0.0554], ["Si", 0.0004, 0.8332, 0.055], ["Si", 0.9993, 0.3325, 0.0549], ["C", 0.1667, 0.5, 0.0687], ["C", 0.3333, 0.8333, 0.0687], ["C", 0.1667, 1.0, 0.0687], ["C", 0.3333, 0.3333, 0.0687], ["C", 0.5, 0.6667, 0.0687], ["C", 0.5, 0.1667, 0.0687], ["C", 0.6667, 0.5, 0.0687], ["C", 0.8333, 0.8333, 0.0687], ["C", 0.6667, 1.0, 0.0687], ["C", 0.8333, 0.3333, 0.0687], ["C", 0.0, 0.6667, 0.0687], ["C", 0.0, 0.1667, 0.0687], ["Si", 0.1667, 0.5, 0.1101], ["Si", 0.3333, 0.8333, 0.1101], ["Si", 0.1667, 1.0, 0.1101], ["Si", 0.3333, 0.3333, 0.1101], ["Si", 0.5, 0.6667, 0.1101], ["Si", 0.5, 0.1667, 0.1101], ["Si", 0.6667, 0.5, 0.1101], ["Si", 0.8333, 0.8333, 0.1101], ["Si", 0.6667, 1.0, 0.1101], ["Si", 0.8333, 0.3333, 0.1101], ["Si", 0.0, 0.6667, 0.1101], ["Si", 0.0, 0.1667, 0.1101], ["C", 0.1667, 0.6667, 0.1239], ["C", 0.3333, 0.0, 0.1239], ["C", 0.1667, 0.1667, 0.1239], ["C", 0.3333, 0.5, 0.1239], ["C", 0.5, 0.8333, 0.1239], ["C", 0.5, 0.3333, 0.1239], ["C", 0.6667, 0.6667, 0.1239], ["C", 0.8333, 0.0, 0.1239], ["C", 0.6667, 0.1667, 0.1239], ["C", 0.8333, 0.5, 0.1239], ["C", 0.0, 0.8333, 0.1239], ["C", 0.0, 0.3333, 0.1239], ["Si", 0.1667, 0.6667, 0.1651], ["Si", 0.3333, 0.0, 0.1651], ["Si", 0.1667, 0.1667, 0.1651], ["Si", 0.3333, 0.5, 0.1651], ["Si", 0.5, 0.8333, 0.1651], ["Si", 0.5, 0.3333, 0.1651], ["Si", 0.6667, 0.6667, 0.1651], ["Si", 0.8333, 0.0, 0.1651], ["Si", 0.6667, 0.1667, 0.1651], ["Si", 0.8333, 0.5, 0.1651], ["Si", 0.0, 0.8333, 0.1651], ["Si", 0.0, 0.3333, 0.1651], ["C", 1.0, 0.5, 0.1788], ["C", 0.1667, 0.8333, 0.1788], ["C", 0.0, 0.0, 0.1788], ["C", 0.1667, 0.3333, 0.1788], ["C", 0.3333, 0.6667, 0.1788], ["C", 0.3333, 0.1667, 0.1788], ["C", 0.5, 0.5, 0.1788], ["C", 0.6667, 0.8333, 0.1788], ["C", 0.5, 1.0, 0.1788], ["C", 0.6667, 0.3333, 0.1788], ["C", 0.8333, 0.6667, 0.1788], ["C", 0.8333, 0.1667, 0.1788], ["Si", 1.0, 0.5, 0.2201], ["Si", 0.1667, 0.8333, 0.2201], ["Si", 0.0, 0.0, 0.2201], ["Si", 0.1667, 0.3333, 0.2201], ["Si", 0.3333, 0.6667, 0.2201], ["Si", 0.3333, 0.1667, 0.2201], ["Si", 0.5, 0.5, 0.2201], ["Si", 0.6667, 0.8333, 0.2201], ["Si", 0.5, 1.0, 0.2201], ["Si", 0.6667, 0.3333, 0.2201], ["Si", 0.8333, 0.6667, 0.2201], ["Si", 0.8333, 0.1667, 0.2201], ["C", 0.1667, 0.6667, 0.2339], ["C", 0.3333, 0.0, 0.2339], ["C", 0.1667, 0.1667, 0.2339], ["C", 0.3333, 0.5, 0.2339], ["C", 0.5, 0.8333, 0.2339], ["C", 0.5, 0.3333, 0.2339], ["C", 0.6667, 0.6667, 0.2339], ["C", 0.8333, 0.0, 0.2339], ["C", 0.6667, 0.1667, 0.2339], ["C", 0.8333, 0.5, 0.2339], ["C", 0.0, 0.8333, 0.2339], ["C", 0.0, 0.3333, 0.2339], ["H", 0.1667, 0.6667, 0.2573], ["H", 0.3333, 0.0, 0.2573], ["H", 0.1667, 0.1667, 0.2573], ["H", 0.3333, 0.5, 0.2573], ["H", 0.5, 0.8333, 0.2573], ["H", 0.5, 0.3333, 0.2573], ["H", 0.6667, 0.6667, 0.2573], ["H", 0.8333, 0.0, 0.2573], ["H", 0.6667, 0.1667, 0.2573], ["H", 0.8333, 0.5, 0.2573], ["H", 0.0, 0.8333, 0.2573], ["H", 0.0, 0.3333, 0.2573], ["O", 0.7524, 0.344, 0.8149], ["O", 0.9095, 0.5709, 0.9057], ["O", 0.5133, 0.8884, 0.9182], ["O", 0.725, 0.928, 0.7595], ["Ta", 0.6814, 0.057, 0.931], ["O", 0.8497, 0.6665, 0.9639], ["Ta", 0.8206, 0.2398, 0.7957], ["Ta", 0.1711, 0.2772, 0.8275], ["O", 0.6616, 0.8238, 0.6352], ["O", 0.5017, 0.2181, 0.7295], ["O", 0.1915, 0.7443, 0.9085], ["Dy", 0.8027, 0.8139, 0.6667], ["O", 0.986, 0.5195, 0.6365], ["O", 0.1801, 0.357, 0.6339], ["O", 0.0181, 0.1623, 0.9138], ["O", 0.2483, 0.3964, 0.6905], ["Ta", 0.9272, 0.4043, 0.7216], ["O", 0.2879, 0.4871, 0.8275], ["O", 0.4376, 0.0868, 0.8479], ["Ta", 0.1043, 0.2265, 0.7178], ["O", 0.3943, 0.8769, 0.8008], ["Ta", 0.7773, 0.7544, 0.8305], ["O", 0.4801, 0.3214, 0.7899], ["O", 0.755, 0.2696, 0.925], ["O", 0.5166, 0.0145, 0.9632], ["O", 0.0094, 0.297, 0.8069], ["Ta", 0.8323, 0.4542, 0.939], ["O", 0.9513, 0.811, 0.7528], ["O", 0.2476, 0.0001, 0.7518], ["O", 0.907, 0.2041, 0.7069], ["Ta", 0.9078, 0.5877, 0.6692], ["O", 0.3339, 0.6988, 0.9624], ["O", 0.4437, 0.691, 0.7639], ["O", 0.695, 0.6428, 0.9146], ["Ta", 0.3866, 0.9955, 0.7273], ["O", 0.8043, 0.2334, 0.753], ["O", 0.174, 0.168, 0.7961], ["O", 0.7681, 0.6085, 0.6891], ["O", 0.2823, 0.2288, 0.9106], ["Dy", 0.5683, 0.3504, 0.8347], ["O", 0.752, 0.9151, 0.7027], ["O", 0.7858, 0.8839, 0.8607], ["O", 0.1329, 0.7111, 0.8502], ["O", 0.3149, 0.7995, 0.7176], ["O", 0.1736, 0.9133, 0.8071], ["Ta", 0.5528, 0.8617, 0.7843], ["Ta", 0.8024, 0.6259, 0.7576], ["O", 0.0237, 0.1747, 0.855], ["Ta", 0.3305, 0.8449, 0.9364], ["O", 0.198, 0.8514, 0.6352], ["Ta", 0.1673, 0.9959, 0.6616], ["Ta", 0.8175, 0.7955, 0.9363], ["O", 0.6097, 0.5355, 0.7421], ["O", 0.8016, 0.3779, 0.6897], ["O", 0.1575, 0.3176, 0.9641], ["O", 0.0404, 0.0933, 0.7473], ["Ta", 0.359, 0.1358, 0.8839], ["O", 0.2939, 0.3338, 0.7405], ["Ta", 0.0864, 0.9765, 0.7793], ["Dy", 0.3172, 0.5955, 0.7256], ["O", 0.6704, 0.3749, 0.9654], ["Ta", 0.3378, 0.5023, 0.6561], ["O", 0.8368, 0.6615, 0.6349], ["Ta", 0.0423, 0.7478, 0.8824], ["Dy", 0.6907, 0.1854, 0.66], ["O", 0.377, 0.0325, 0.9145], ["Ta", 0.3005, 0.8873, 0.8351], ["O", 0.5361, 0.9916, 0.7516], ["O", 0.0022, 0.9792, 0.636], ["O", 0.668, 0.3385, 0.6347], ["O", 0.303, 0.1422, 0.6351], ["O", 0.698, 0.0557, 0.807], ["O", 0.8079, 0.1303, 0.9648], ["O", 0.841, 0.1652, 0.6347], ["O", 0.9818, 0.8641, 0.9102], ["O", 0.9827, 0.486, 0.9641], ["O", 0.3015, 0.1595, 0.9649], ["Ta", 0.7214, 0.0336, 0.7264], ["O", 0.5929, 0.5723, 0.8444], ["O", 0.5082, 0.0025, 0.6348], ["O", 0.7798, 0.9468, 0.9197], ["O", 0.3095, 0.2527, 0.8492], ["O", 0.691, 0.818, 0.9655], ["O", 0.9162, 0.9007, 0.805], ["O", 0.0995, 0.4087, 0.7355], ["O", 0.1944, 0.8512, 0.9642], ["Ta", 0.4402, 0.6347, 0.8489], ["O", 0.8782, 0.5047, 0.7511], ["O", 0.535, 0.3192, 0.885], ["O", 0.3208, 0.0084, 0.6869], ["O", 0.1186, 0.1044, 0.6893], ["O", 0.0242, 0.8039, 0.6765], ["O", 0.4842, 0.4926, 0.9624], ["O", 0.4056, 0.5688, 0.8864], ["O", 0.32, 0.6531, 0.6337], ["O", 0.0474, 0.5753, 0.6991], ["O", 0.8857, 0.7036, 0.8547], ["Dy", 0.4785, 0.4609, 0.9158], ["O", 0.7638, 0.6169, 0.7964], ["O", 0.4248, 0.6672, 0.6831], ["Ta", 0.4654, 0.3421, 0.751], ["Ta", 0.8798, 0.0568, 0.8826], ["O", 0.7443, 0.1103, 0.8872], ["O", 0.5959, 0.7678, 0.8165], ["O", 0.5765, 0.0307, 0.6985], ["O", 0.4867, 0.4959, 0.6356], ["Dy", 0.375, 0.8371, 0.6665], ["Ta", 0.1454, 0.1644, 0.9425], ["O", 0.4026, 0.7888, 0.8524], ["O", 0.186, 0.9497, 0.8697], ["O", 0.9979, 0.9941, 0.9644]]}, "definitions": "The barrier for holes is the channel's valence edge less the insulator's, and that for electrons is the insulator's conduction edge less the channel's. By our own rule, the glass's valence edge passes over one filled level for every 20 anions, which in oxides usually puts it 0.2 to 0.7 eV under the highest, and with nitrogen can put it further. Its conduction edge passes over up to as many empty levels that are spread over fewer than ten atoms.", "run_times": ["r²SCAN and HSE06 on the channel's crystal in our DFT code (8 atoms): 8 s on 16 vCPUs (Intel Xeon).", "melt, quench and vibrations of the glass with PET-MAD, 6 runs (99 atoms): 904 to 1,791 s each on 4 vCPUs (AMD EPYC, Intel Xeon).", "r²SCAN relaxation of the glass in our DFT code, 6 runs (99 atoms): 197 to 873 s each on 16 vCPUs (Intel Xeon).", "levels of the glass in our DFT code, once with HSE06 and twice with dielectric-dependent PBE0, 6 runs (99 atoms): 336 to 474 s each on 16 vCPUs (Intel Xeon).", "melt and quench of the insulator on the channel with PET-MAD, 10 runs (279 atoms): 509 to 1,966 s each on 16 vCPUs (AMD EPYC, Intel Xeon).", "r²SCAN relaxation of the stack in our DFT code, 10 runs (375 atoms): 226 to 794 s each on 16 vCPUs (Intel Xeon)."]}